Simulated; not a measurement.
{"formula": "CeVO4", "space_group": "I4_1/amd", "property": "relaxed structure and ground state", "method": {"name": "optB88-vdW", "program": "VASP 6.6.1", "in_general": "The crystal is relaxed with density functional theory in VASP, a plane-wave PAW code, using optB88-vdW, a nonlocal van der Waals functional, with spin. DFT starts from a learned potential's guess (PET-MAD or PET-OMat) where that lies near the starting structure, and from the starting structure too where the guess goes far. A few collinear magnetic orders are tried wherever a moment survives, and the relaxation keeps the starting symmetry unless such an order lowers it. All this is at 0 K, for perfectly ordered crystals, without zero-point energy, spin–orbit coupling or a Hubbard U. VASP gives the energies, forces and stresses, and our own optimiser moves the atoms and the cell, with the stress corrected for the finite cutoff.", "caveats": ["This functional's exchange is a GGA's, which makes a magnetic insulator's gap far too narrow, or closes it. In our test rev-vdW-DF2 gave NiCl₂ 1.0 eV, where HSE06 gave 4.2.", "A partly filled f shell can have several states, which VASP didn't search, so this one may not be the lowest. We haven't tested this functional against measurements on such crystals.", "The ground state's runs didn't search the filling of the open d or f shell, so a state of lower energy, perhaps with a gap, may have been missed."]}, "notes": ["Ce's 4f electrons are in the valence. Functionals often place such levels poorly, and we haven't tested optB88-vdW on them.", "This functional's exchange is a GGA's, which makes a magnetic insulator's gap far too narrow, or closes it. In our test rev-vdW-DF2 gave NiCl₂ 1.0 eV, where HSE06 gave 4.2.", "A partly filled f shell can have several states, which VASP didn't search, so this one may not be the lowest. We haven't tested this functional against measurements on such crystals."], "values": {"volume_Å3_per_atom": 14.55, "density_g_per_cm3": 4.85, "formation_energy_eV_per_atom": -3.224, "band_gap_eV": 0.0, "magnetic_order": "ferromagnetic", "net_spin_moment_μB_per_formula_unit": 1.0, "largest_atomic_spin_moment_μB": 0.75}, "structure": {"origin_choice": 2, "cell": {"a": 7.341, "c": 6.481}, "sites": [["Ce", "4a", 0, 0.75, 0.125], ["V", "4b", 0, 0.25, 0.375], ["O", "16h", 0, 0.0682, 0.2044]], "relaxed_in": "optB88-vdW", "starting_structure": "a measured one from the Crystallography Open Database", "before_relaxation": {"space_group": "I4_1/amd", "origin_choice": 2, "cell": {"a": 7.383, "c": 6.485}, "sites": [["Ce", "4a", 0, 0.75, 0.125], ["V", "4b", 0, 0.25, 0.375], ["O", "16h", 0, 0.0717, 0.2066]]}}, "measured": ["Measured at an unlisted temperature: a = 7.383 Å and c = 6.485 Å (Zeitschrift für Naturforschung B 45, 598, 1990; COD 7223689). The relaxed volume is 1.2% smaller. In the measured cell, the relaxed fractional coordinates put every atom within 0.03 Å of its measured place."], "notes_on_the_results": {"notes": ["Relaxed CeVO₄: space group I4_1/amd, 12 atoms in the primitive cell, 14.55 Å³ per atom, 4.85 g/cm³", "Neighbours: Ce has 8 O (4 at 2.39 and 4 at 2.52 Å) [distorted CeO₈ triangular dodecahedron]. V has 4 O at 1.73 Å [VO₄ tetrahedron, angles 101 to 114°]. O has 1 V at 1.73 Å and 2 Ce at 2.39 and 2.52 Å. The shortest Ce–V distance is 3.24 Å.", "Formation energy: −3.224 eV per atom, from fcc Ce (space group Fm-3m), bcc V (space group Im-3m) and O₂ molecules.", "Magnetism: ferromagnetic, with a net moment of 1.00 μB per formula unit (μ₀M = 0.133 T). The moments within atomic spheres, whose radii are about 0.4 of each atom's shortest bond and so grow with it, are Ce 0.75, V 0.16 μB.", "This is the lowest state found from 17 collinear starts. On the structure relaxed from parallel spins, rougher runs with fewer k-points give the states these energies in meV per Ce, by the share of Ce–Ce pairs that are opposed: parallel, 0; 1/4 at 4.01 Å and half at 6.12 Å (no moment on V), +18.6; half at 4.01 Å and half at 6.12 Å (0.1 μB on V), +24; 3/4 at 4.01 Å and half at 6.12 Å (no moment on V), +28. With each relaxed and with the full k-points, the best other state lies 18.2 meV per Ce higher. The list leaves out further states, from +30 up.", "The V ions lie on a symmetry axis with their d level partly filled. Uniform strains that split it led to no clearly lower state, but no run started from a Jahn–Teller distortion that alternates from ion to ion. So optB88-vdW could have missed a gap that needs such a distortion, or an order of the orbitals or charges.", "Band gap (optB88-vdW): none, so it is a metal. The density of states at the Fermi level, averaged over about 0.1 eV, is 0.92 per eV per atom. Its spin polarisation is 100%, in favour of the majority spin. It is a half-metal: the minority spin has a gap of 3.17 eV, with the Fermi level 3.07 eV above the gap's lower edge."]}, "run_times": {"this_calculation": ["VASP, optB88-vdW single point, 14 runs (12 atoms): from 75 s (3×3×3 k-mesh, spin-polarised, light settings) to 6.1 min (256 k-points, spin-polarised) on 16 vCPUs, summing to 35 min.", "VASP, optB88-vdW single point, 10 runs (24 atoms, spin-polarised): from 19 min (64 k-points, light settings) to 2.8 h (128 k-points) on 32 vCPUs, summing to 10 h.", "The learned potential PET-OMat, finite-difference Hessian to precondition DFT's relaxation, 6 runs: from 7 s (12 atoms) to 11 s (24 atoms) on 4 vCPUs, summing to 55 s.", "VASP, optB88-vdW relaxation, 3 runs (12 atoms, spin-polarised): from 10 min (5×5×5 k-mesh, 4 steps) to 20 min (108 k-points, 5 steps) on 16 vCPUs, summing to 46 min.", "VASP, optB88-vdW relaxation, 3 runs (24 atoms, spin-polarised): from 3.0 h (128 k-points, 3 steps) to 7.4 h (63 k-points, 16 steps) on 32 vCPUs (AMD EPYC), summing to 14 h.", "VASP, optB88-vdW single point with band energies (12 atoms, 256 k-points, bands at 122 k-points, spin-polarised): 62 min on 16 vCPUs (AMD EPYC).", "Together these used 823 vCPU-hours."]}}